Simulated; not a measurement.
{"formula": "SmTl", "space_group": "P4/mmm", "property": "electron–phonon coupling and superconductivity", "method": {"name": "An attempt at harmonic phonons and their coupling to the electrons by linear response in r²SCAN, without spin–orbit coupling, and then at the isotropic Eliashberg equations, with an assumed μ* of 0.13, the conventional value (arXiv:cond-mat/9604124), which we take at the phonons' root mean square energy", "program": "our DFT code", "known_error": "In our tests on 39 superconductors it gave 0.3 to 5.5 times the measured transition temperature, and typically 1.3 times, on 20 its λ was typically 1.5 times the value inferred from experiment, and a few metals that hardly superconduct, or don't, got transitions of up to 12 K, but no crystal in those tests has 4f moments."}, "notes": ["The 4f moments of Sm, which would break the pairs and could remove any transition, are left out. Spin–orbit coupling is left out, which may matter with Tl.", "The remaining notes are on the crystal's structure and ground state.", "Sm is calculated as trivalent, with its 4f electrons held in the core, so their moment and levels are left out. Its PAW file is pslibrary's, regenerated with an added f projector that was set by agreement with VASP.", "The ground state's values with spin–orbit coupling are our DFT code's without it, plus the changes that VASP finds in r²SCAN, since our DFT code can't add it with our PAW files that hold 4f electrons in the core."], "caution": "Some of these results are doubtful; see the notes after them.", "values": {"electron_phonon_coupling_lambda": null, "superconducting_temperature_without_4f_moments_K": null}, "structure": {"cell": {"a": 3.592, "c": 4.356}, "sites": [["Sm", "1a", 0, 0, 0], ["Tl", "1d", 0.5, 0.5, 0.5]], "relaxed_in": "r²SCAN", "starting_structure": "a measured one from the Crystallography Open Database"}, "ground_state": {"method": "r²SCAN", "program": "our DFT code", "energy_above_hull_meV_per_atom": 0, "magnetic_order_without_4f_moments": "antiferromagnetic", "kind_of_order_is_decided_in_this_method": false}, "notes_on_the_results": {"notes": ["No value is given. The ground state has moments, which a run in PBEsol didn't keep, and this calculation is of the crystal without them.", "The run's numbers follow all the same. They may be far off.", "Our DFT code relaxed the crystal again in r²SCAN, where its volume is 0.1% smaller. Linear response gave its harmonic phonons and their coupling to the electrons, on a mesh that stands for a supercell 13 Å wide. The electrons' smearing of 0.4 eV, with which the phonons were calculated, can hide a weak charge-density wave. For the sums over the Fermi surface, the phonons and their coupling were interpolated onto a much denser mesh.", "Coupling: λ = 0.31, with 0.55 states per eV per atom at r²SCAN's Fermi level. The density of states is averaged over much less than 0.1 eV, and a mean over that range differs from it. The phonons that couple have a logarithmic mean of 7.5 meV and a root mean square of 9.1 meV, so λ⟨ω²⟩ = 25 meV². That product goes inversely as the mass of the atoms that move, so it weighs light atoms most, and compares the strength of scattering only between crystals of like masses. The highest phonon is 16.9 meV.", "Phonons under 7.6 meV give half of λ. By wavevector, the 35% of the zone that couples most strongly gives half. The three lowest of the 6 branches give 61%. By the atoms that move, Sm gives 0.15 and Tl gives 0.16.", "Transition: the isotropic Eliashberg equations give none down to 0.1 K with an assumed repulsion of μ* = 0.13, or even 0.10.", "The coupling makes the electrons 1 + λ = 1.31 times as heavy, and with that their heat capacity over the temperature is γ = 3.36 mJ/(mol K²) per formula unit. The bands alone give a plasma energy of E = 4.0 eV and a Fermi speed of v = 0.56 × 10⁶ m/s, in the mean over directions. With no isotropic transition, no gap, penetration depth or coherence length is given.", "With an eighth of the points on the mesh for the Fermi surface, λ comes out 2% higher. The full mesh's density of states is within 3% of the converged one. The phonons' own mesh wasn't refined.", "The remaining notes are on the crystal's structure and ground state.", "The magnetic order is undecided, since the lowest states are too close to rank with confidence. DFT often gives a metal weak moments, outside its 4f shells, that the real one lacks, so this one's may not be real. In the real crystal, ordered 4f spins can induce such weak moments, and set their order."]}, "run_times": {"this_property": ["Our DFT code, r²SCAN single point (2 atoms, 150 k-points): 5 s on 4 vCPUs (Intel Xeon).", "Our DFT code, r²SCAN relaxation, 2 runs (2 atoms): 15 s (1,568 k-points, 5 steps) and 21 s (3,564 k-points, 4 steps) on 4 vCPUs (Intel Xeon).", "Our DFT code, r²SCAN DFPT electron–phonon coupling with its ground state, Boltzmann resistivity and Eliashberg equations (2 atoms, 864 k-points, 32-point q-mesh, 16,384-point fine k- and q-mesh): 4.8 min on 16 vCPUs (Intel Xeon).", "Together these used 79 vCPU-minutes."]}}